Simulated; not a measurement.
{"formula": "Sn6SeS5", "space_group": "C2/m", "property": "electric field gradients and quadrupole couplings", "method": {"name": "r²SCAN+rVV10", "program": "dft", "known_error": "In our tests on 74 crystals, 83 quadrupole couplings of various elements lay typically 10% from the measured ones, and within 25% four times in five, though small ones can be far off."}, "notes": ["The gradients are for atoms at rest. Vzz is the tensor's principal value of largest size. A coupling is the size of eQVzz/h, for the isotope's tabulated quadrupole moment Q (Stone, IAEA, INDC(NDS)-0833, 2021). A site's number counts its element's sites in the structure's order.", "Spin–orbit coupling is left out, which can move the gradients at and beside Sn. In our tests it moved some heavy elements' by next to nothing, and Bi's in Bi₂Se₃ by over half.", "The remaining notes are on the crystal's structure and ground state.", "The ground state's two gaps alone don't show whether spin–orbit coupling has inverted the bands."], "caution": "The crystal's structure or ground state is in some doubt; see the notes after the results.", "values": {"sites": {"Sn1": {"Vzz_1e21_V_per_m2": -2.38, "asymmetry": 0.13}, "Sn2": {"Vzz_1e21_V_per_m2": -1.54, "asymmetry": 0.77}, "Se": {"Vzz_1e21_V_per_m2": -1.18, "asymmetry": 0.69}, "S1": {"Vzz_1e21_V_per_m2": -1.15, "asymmetry": 0.67, "Vzz_axis": "at 87° to its shortest bond (to Sn)", "isotope": "33S", "quadrupole_coupling_size_MHz": 1.92, "highest_NQR_line_MHz": 1.03}, "S2": {"Vzz_1e21_V_per_m2": 0.69, "asymmetry": 0.62, "Vzz_axis": "along c", "isotope": "33S", "quadrupole_coupling_size_MHz": 1.15, "highest_NQR_line_MHz": 0.613}, "S3": {"Vzz_1e21_V_per_m2": -0.72, "asymmetry": 0.22, "Vzz_axis": "at 76° to its shortest bond (to Sn)", "isotope": "33S", "quadrupole_coupling_size_MHz": 1.21, "highest_NQR_line_MHz": 0.61}}}, "structure": {"cell": {"a": 7.109, "b": 12.351, "c": 7.121, "beta": 109.59}, "sites": [["Sn", "4i", 0.2536, 0, 0.7425], ["Sn", "8j", 0.2457, 0.3301, 0.7487], ["Se", "2a", 0, 0, 0], ["S", "2d", 0, 0.5, 0.5], ["S", "4g", 0, 0.3302, 0], ["S", "4h", 0, 0.1619, 0.5]], "relaxed_in": "r²SCAN+rVV10", "starting_structure": "a calculated one from the Alexandria database"}, "ground_state": {"method": "r²SCAN+rVV10", "program": "dft", "energy_above_hull_meV_per_atom": 86, "magnetic_order": "none"}, "notes_on_the_results": {"notes": ["By Löwdin's projections, S1's p orbital along the axis of Vzz holds 1.55 electrons, and the two across it 1.52 each on average; S2's p orbital along the axis of Vzz holds 1.52 electrons, and the two across it 1.54 each on average; S3's p orbital along the axis of Vzz holds 1.55 electrons, and the two across it 1.52 each on average. These counts move charge from anions to cations, so they compare only between sites with like neighbours, and to about 0.03 electron. In our tests an imbalance of under 0.2 electron followed the gradient poorly.", "The remaining notes are on the crystal's structure and ground state.", "The ground state's bands, in r²SCAN+rVV10, touch or overlap only slightly, and that functional can close a real gap."]}, "run_times": {"this_property": ["r²SCAN+rVV10 single point with electric field gradients (12 atoms, 135 k-points): 11 s on 16 vCPUs (AMD EPYC).", "r²SCAN+rVV10 single point (12 atoms, 135 k-points): 13 s on 16 vCPUs (AMD EPYC).", "Together these used 6.4 vCPU-minutes."]}}